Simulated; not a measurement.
{"formula": "CaMg(AsO4)F", "space_group": "C2/c", "property": "point defect", "of": {"defect": "Al on Mg's site"}, "method": {"name": "r²SCAN supercell at one k-point, searched from several starting structures in PBEsol, corrected for its size, and set against HSE06's band edges", "program": "VASP 6.6.1, with our DFT code for the band edges and the permittivity, and pydefect 0.10.1 for the correction"}, "notes": ["Charges from +1 to −1 were calculated, in a supercell of 80 atoms whose images lie 10.0 Å apart. There, at one mean-value k-point, away from Γ, VASP relaxed eleven defect structures with PBEsol, and then, with r²SCAN, the best at each charge that the defect held. A relaxation stops, often at its first step in the second functional, once it is predicted to gain under 4 meV more in the first or 8 meV in the second, and that gain is counted. One that runs out of steps may have up to 50 meV left. The size correction (after Kumagai and Oba) uses a static permittivity of 7.9 to 15.1 by axis.", "The remaining notes are on the crystal's structure and ground state.", "The gap in r²SCAN is typically 20 to 30% too narrow, by our tests."], "caution": "Some of these results are doubtful; see the notes after them.", "values": {"host_band_gap_eV": 6.32, "stable_charges": null, "transition_levels": [{"charges": "+1/0", "above_valence_band_eV": null, "below_conduction_band_eV": null}, {"charges": "0/-1", "above_valence_band_eV": null, "below_conduction_band_eV": null}], "formation_energy_with_fermi_level_at_valence_band_top_eV": {"+1": -3.36, "0": null, "-1": 6.8}, "formation_energy_with_fermi_level_in_mid_gap_eV": -0.2, "growth_for_these_energies": {"favours_the_defect": "most", "chemical_potentials_from_elements_at_0_K_eV": {"Al": -5.79, "Mg": -5.11}, "in_equilibrium_with": ["solid CaF₂ from the Materials Project", "solid Ca₅(AsO₄)₃F from the Materials Project", "solid Al₄As₂O₉ (structure by analogy)", "solid CaAs₂O₆ from the Materials Project"]}, "unpaired_electrons": {"+1": 0, "0": 1, "-1": 0}}, "structure": {"cell": {"a": 6.698, "b": 8.944, "c": 7.066, "beta": 113.42}, "sites": [["Ca", "4e", 0, 0.3322, 0.25], ["Mg", "4a", 0, 0, 0], ["As", "4e", 0, 0.6787, 0.25], ["O", "8f", 0.1133, 0.2152, 0.6203], ["O", "8f", 0.179, 0.438, 0.9231], ["F", "4e", 0, 0.0818, 0.25]], "relaxed_in": "r²SCAN", "starting_structure": "a calculated one from the Materials Project"}, "ground_state": {"method": "r²SCAN", "program": "our DFT code", "energy_above_hull_meV_per_atom": 0, "magnetic_order": "none"}, "notes_on_the_results": {"notes": ["Aligned by the mean electrostatic potential, HSE06's valence-band top lies 0.83 eV below r²SCAN's, and its conduction-band bottom 0.39 eV above r²SCAN's, whose gap is 5.10 eV with the supercell's settings. Unless it is said below, a deep level stays put while those edges move, so its depth changes by that edge's shift.", "The charges' crossing (+1/−1) lies 5.08 eV above the valence-band top.", "At a charge of +1, it has 2 F at 1.80 Å and 4 O at 1.90 to 1.95 Å, where Mg had 2 F at 1.91 Å and 4 O at 2.07 to 2.12 Å. At a charge of −1, it has 4 O at 1.75 to 1.98 Å and 2 F at 1.83 Å, where Mg had 2 F at 1.91 Å and 4 O at 2.07 to 2.12 Å, and one O atom has moved 0.7 Å away from the defect's site. At a charge of 0 the defect has the localised electron. 30% of its orbital is on one As, with 57% in all on three O nearby. The As's 4 bonds to O, of 1.69 to 1.73 Å, lengthen by between 0.05 and 0.22 Å. The As moves 0.23 Å relative to those neighbours.", "The following capture's numbers are only for information, and aren't settled, since the energy of one of its two charges isn't. At a charge of 0 the defect can capture a hole from the valence-band top, which frees 4.60 eV. The atoms then move, by 4.3 amu^½ Å in mass-weighted distance, and give 2.51 eV to phonons, so the emission peaks at 2.08 eV. Of that relaxation, 0.45 eV is the correction for the cell's size, mostly for the ions' polarisation beyond it. The motion and its forces are only those within the cell. By the forces that set off that motion, the phonons' mean energy is 57 meV, and so the Huang–Rhys factor is 44. That makes the band 0.89 eV wide at half its height in the cold, and 0.99 eV at 300 K. The two states' parabolas cross 0.43 eV up, which is the classical barrier to capture without light. Any error in HSE06's gap passes into these energies.", "At a charge of 0 the electron is loosely trapped. In our tests such ones came out up to 1.1 eV deeper than in HSE06, so that charge's energy and levels aren't settled.", "These numbers aren't settled, and are only for information. The charges that came out stable are +1, 0 and −1. With the Fermi level at the valence-band top, the formation energy came out at 1.24 eV at a charge of 0. A localised carrier's energy is from an orbital of the distorted cell without it, and moves with its band edge from r²SCAN to HSE06. Counted from the valence-band top, the runs put the level (+1/0) at 4.60 eV and the level (0/−1) at 5.57 eV.", "F₂ and O₂ are taken as no richer than at 1000 K and 1 bar, and all else is at 0 K. With the Fermi level less than 3.36 eV above the valence-band top its energy is below zero, so it would form until it had pushed the Fermi level back.", "Only the nearest neighbours are listed, so longer bonds may be left out. HSE06 often makes so wide a gap too narrow, by a few tenths of an eV or, in the widest, by over 2 eV, so levels may lie further from one edge or both than is given, and one just inside the true gap may be missed. The edges' error also passes into the formation energies of charged states, and of those with a shallow or localised carrier.", "The remaining notes are on the crystal's structure and ground state.", "The crystal's relaxation began in space group Cc with 16 atoms in the primitive cell, and ended within 0.03 Å of the higher symmetry of space group C2/c."], "on_the_method": {"known_error": "Twenty donors' levels were 0.15 eV from measured ones on average, but the seven deeper than 0.1 eV were 0.4 off and the worst 1.4; formation energies were 0.5 eV off for Schottky and Frenkel pairs, nearly all in halides, and a like calculation of neutral oxygen vacancies was 0.8 eV off."}}, "run_times": {"this_property": ["Our DFT code, r²SCAN single point (16 atoms, 48 k-points): 9 s on 4 vCPUs (AMD EPYC).", "Our DFT code, HSE06 single point (16 atoms, 30 k-points): 26 s on 16 vCPUs (AMD EPYC).", "Our DFT code, r²SCAN single point with band energies (16 atoms, 120 k-points, bands at 4 k-points): 17 s on 4 vCPUs (AMD EPYC).", "Our DFT code, r²SCAN DFPT Γ-point phonons, permittivity and Born charges with their ground state (16 atoms, 48 k-points, further k-points of its own for the field's response): 34 s on 16 vCPUs (AMD EPYC).", "pydefect, finite-size charge corrections, 16 runs: 2 to 3 s each on 4 vCPUs (AMD EPYC), summing to 33 s.", "Its runs, timed or not, include those on the perfect crystal, and any on an element, but not those behind its hull of competing phases."]}}